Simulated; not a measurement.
{"step": "CHNH2* → NH2* + CH*", "face": "Rh(111)", "about": "Part of a network of reactions for the thermal atomic layer deposition of Rh on itself. The slab was cut from the crystal at rev-vdW-DF2's lattice (a = 3.811 Å), and is 6.6 Å thick, with its lowest 50% of atoms held. In rev-vdW-DF2's tests of this slab with Cl, CO and an adatom, a finer k-mesh than the energies' moved an energy of adsorption by up to 0.01 eV (0.6%), a wider cell (where the site was the same) by 0.04 eV (2.1%), and more held layers by 0.06 eV (3.0%), where the percentages are of those energies' mean size. The clean slab has no moment in rev-vdW-DF2, but r²SCAN+rVV10 has a magnetic state that is 3 meV an atom lower, which isn't used.", "method": "Plane-wave PAW DFT in our DFT code. rev-vdW-DF2 made the structures and vibrations, from starts that learned potentials proposed, and r²SCAN+rVV10, optB88-vdW and RPBE are single points on those structures. optB88-vdW is close kin to rev-vdW-DF2, so their agreement shows little, and RPBE has no dispersion, so it binds large fragments too weakly. A star marks what is adsorbed. Each fragment is alone in its cell on a clean face, where a film that grows is crowded and rough. Energies are electronic, with no zero-point energy unless they say so. The slab is Rh64, with its lowest 32 atoms held, in a cell of 1.01 nm² by 22.5 Å, with a dipole correction. Its k-mesh is 2×2 shifted for structures and 3×3 shifted for energies, which are extrapolated from a Gaussian smearing of 0.2 eV. Each energy had a search for lower electronic states. rev-vdW-DF2's also tested for a magnet, and the other methods have spin only where it found one. Wavenumbers are with the slab held still, so by the reduced mass the stretch of a bond to one of its atoms is too low, by up to about half where that atom is much the lighter. Reactants and products are each at their lowest found, and apart, from runs that aren't among those timed here. Atoms count as bonded within 1.22 times the sum of their covalent radii plus 0.1 Å, and hollows of different stacking aren't told apart.", "search": "The learned potential PET-MAD began 18 scans and 40 guesses with the bonds half made, and refined the lowest, which it also tried at 24 other places. Another learned potential climbed from 32 copies of the lowest tops. DFT tried 3 of the lowest paths, and a lower one may exist. Moves between sites and conformers are taken to be faster than the step. One calculator jumped between all these structures, which is the likely cause of any warning on its trajectory's energy.", "known_errors": ["Against 15 barriers of small molecules on Ru, Rh, Ir and NiAl, derived from measurements (three are those of functionals that match molecular beams, one of them RPBE), the mean absolute error was 0.41 eV (46% of the mean size) in rev-vdW-DF2, 0.50 (55%) in r²SCAN+rVV10, 0.35 (39%) in optB88-vdW and 0.16 (18%) in RPBE. On average rev-vdW-DF2 put the 7 from the gas 0.56 eV (77%) too low, the 5 splittings on the surface 0.29 eV (31%) too low and the 3 recombinations 0.28 eV (22%) too high. In rev-vdW-DF2, 29 differences between them of over 0.2 eV (0.87 on average) were 58% off, and 86% had the right sign. So rev-vdW-DF2 missed our pass mark (0.2 eV and 25%, with differences under 50% off and 85% right in sign). RPBE met it. Trends between faces are barely tested. No measured case had a halogen, a precursor or a large ligand, or was on Mo or a silicide.", "A random 162 steps were searched again on PET-MAD alone, about three times as hard and from another seed. In rev-vdW-DF2 its top was over 0.1 eV lower (about 14% of a typical barrier) in 24, and that much higher in 11. Only 10 of the lower ones were converged saddles that lead to the products, and those were at most 0.5 eV lower.", "As a test of the program alone, VASP made r²SCAN+rVV10 single points on the same structures for 1099 steps of smaller fragments without spin. Its barriers differed from our DFT code's by a mean 0.004 eV (0.6% of their mean size), and by at most 0.03."], "outcome": "The top is a saddle that was converged on DFT's forces, with a negative curvature along its mode. DFT relaxations from its two sides gave the structures before and after it. Those could stop at 0.05 eV/Å, so either may be a shelf and no true minimum.", "top_above_the_reactants_eV": {"rev-vdW-DF2": 1.04, "r²SCAN+rVV10": 1.08, "optB88-vdW": 1.02, "RPBE": 1.03, "range": "0.06 eV, 6% of their mean size (0.06 eV without RPBE)"}, "reaction_energy_eV": {"rev-vdW-DF2": -0.42, "r²SCAN+rVV10": -0.53, "optB88-vdW": -0.41, "RPBE": -0.38, "range": "0.15 eV, 34% of their mean size (0.12 eV without RPBE)", "signs": "agree"}, "rates": {"about": "By transition-state theory, at kT/h over the highest in free energy of the top and the two sides, with no tunnelling, diffusion or count of equivalent paths. Where two fragments meet, a constant is per site, and is to be multiplied by both coverages. The adsorbate's atoms vibrate harmonically on a rigid slab, with imaginary modes and those under 50 cm⁻¹ raised to that, which understates the entropy of what is loosely bound.", "°C": [200, 300, 400], "forward": {"rev-vdW-DF2_zero_point_change_to_the_top_eV": -0.12, "rev-vdW-DF2_prefactor_over_the_top_at_300_°C_per_s": "2.4e+13", "log10_rate_constant_per_s": {"rev-vdW-DF2": [3.4, 5.3, 6.6], "r²SCAN+rVV10": [3.1, 4.9, 6.3], "optB88-vdW": [3.7, 5.4, 6.7], "RPBE": [3.6, 5.4, 6.7], "range": [0.6, 0.5, 0.4], "range_without_RPBE": [0.6, 0.5, 0.4]}}, "backward": {"rev-vdW-DF2_zero_point_change_to_the_top_eV": -0.04, "rev-vdW-DF2_prefactor_over_the_top_at_300_°C_per_s": "1.9e+13", "log10_rate_constant_per_s": {"rev-vdW-DF2": [-1.9, 0.8, 2.7], "r²SCAN+rVV10": [-3.5, -0.5, 1.6], "optB88-vdW": [-1.6, 1.1, 2.9], "RPBE": [-1.3, 1.3, 3.1], "range": [2.2, 1.8, 1.5], "range_without_RPBE": [1.9, 1.6, 1.3]}}}, "in_rev-vdW-DF2": {"apart": {"CHNH2*": "C to 2 Rh; N to 1 Rh", "CH*": "C to 3 Rh", "NH2*": "N to 2 Rh"}, "along_the_path": {"before": {"eV_against_the_top_on_the_structures_mesh": -1.03, "parting_C1–N3_Å": 1.47, "bonded": "C to 2 Rh; N to 1 Rh"}, "top": {"eV_against_the_top_on_the_structures_mesh": 0.0, "parting_C1–N3_Å": 2.11, "bonded": "C to 3 Rh; N to 1 Rh"}, "after": {"eV_against_the_top_on_the_structures_mesh": -1.48, "parting_C1–N3_Å": 4.36, "bonded": "C to 3 Rh; N to 2 Rh"}}, "at_the_top": {"bonds_to_the_slab_Å": {"C1–Rh(s)": [1.95, 1.95, 2.36], "N3–Rh(s)": [2.01]}, "own_bonds_Å": {"C1–H2": 1.1, "N3–H4": 1.02, "N3–H5": 1.02}, "bader_charge_e": -0.34, "bader_charges_e": {"C1": -0.27, "H2": 0.09, "N3": -0.9, "H4": 0.37, "H5": 0.37}, "work_function_eV": {"clean": 5.43, "with_it": 4.77}, "d_band_centre_of_the_bonded_atoms_when_clean_eV": -1.77, "largest_move_of_a_slab_atom_Å": 0.14, "wavenumbers_cm-1": "483i 139 145 441 464 502 580 614 704 708 817 1439 3003 3339 3464", "structure_Å": "C1 0.00 0.00 1.39; H2 -0.33 -0.19 2.41; N3 1.73 1.02 2.02; H4 1.43 1.82 2.57; H5 2.28 0.36 2.58; Rh(s) -1.70 -0.97 0.07; Rh(s) 1.01 -1.01 0.06; Rh(s) -0.38 1.39 0.07; Rh(s) 2.35 1.36 0.14"}}, "run_times": ["a search for a fragment's poses with the learned potential PET-MAD (69 atoms): 146 s on 16 vCPUs (AMD EPYC).", "a search for a step's saddles with the learned potential PET-MAD (69 atoms): 1,002 s on 16 vCPUs (AMD EPYC).", "rev-vdW-DF2 search for a saddle and its ends in our DFT code, with the learned potential PET-MAD choosing the steps (69 atoms): 865 s on 16 vCPUs (AMD EPYC).", "rev-vdW-DF2 relaxation of a slab in our DFT code (64 atoms): 27 s on 16 vCPUs (AMD EPYC).", "rev-vdW-DF2 single point on a slab in our DFT code, with a search for lower electronic states, 3 runs (64 to 69 atoms): 21 to 254 s each on 16 vCPUs (AMD EPYC).", "r²SCAN+rVV10 single point on a slab in our DFT code, with a search for lower electronic states, 2 runs (64 to 69 atoms): 103 to 167 s each on 16 vCPUs (AMD EPYC).", "optB88-vdW single point on a slab in our DFT code, with a search for lower electronic states, 2 runs (64 to 69 atoms): 43 to 89 s each on 16 vCPUs (AMD EPYC).", "RPBE single point on a slab in our DFT code, with a search for lower electronic states, 2 runs (64 to 69 atoms): 26 to 60 s each on 16 vCPUs (AMD EPYC).", "searches for saddles and their ends with a learned potential, and not DFT (69 atoms): 14 s on one shared H100.", "rev-vdW-DF2 force constants of an adsorbate by finite differences in our DFT code (69 atoms): 457 s on 16 vCPUs (AMD EPYC)."]}